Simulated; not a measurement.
{"material": "amorphous Sb₅Se₇₂Te₂₃", "family": "infrared chalcogenide glasses", "design": {"base": "Se", "second": "Te", "second_percent": 23, "third": "Sb", "third_percent": 5, "fourth": null, "fourth_percent": 0}, "nominal_atomic_percent": {"Sb": 5.0, "Se": 72.0, "Te": 23.0}, "method": "One cell of this glass, which learned potentials quenched from the melt and DFT then relaxed. One cell's values scatter about the glass's. The melts were cooled under a load, which was chosen to bring six trial glasses near their measured densities. So fast a quench leaves more disorder than a real glass has, and the composition may really crystallise or unmix. VASP then calculated the cells in r²SCAN+rVV10 at one k-point, without spin. A cell counts as relaxed if no force is over 0.15 eV/Å. A learned potential proposes how the ions follow a strain or a field, and directions in which it slides are pinned. That can leave one cell's modulus a fifth too high. The moduli are Voigt's averages, an upper bound. Neighbours are counted within 0.4 Å of the sum of their covalent radii but not across four-membered rings, and their means are over the atoms. The mean bond length averages each kind of bond's median. The formation energy is from the elements' crystals and molecules, whose runs had their own cutoff and k-meshes, with no correction. The electrons' responses are plain r²SCAN's. The spectrum is of independent electrons on a finer mesh, with the empty bands raised by HSE06's shift. Tauc's line is fitted where α is 100,000 to 400,000 per cm. The index is at 1550 nm, from that spectrum alone. The index leaves out the defects' absorption, below the Tauc gap or under 0.25 eV in r²SCAN. A nearly gapless cell's index can be a fifth from the others'.", "check_against_measurements": {"summary": "Against measurements on chalcogenide films and glasses, this method's mean error, and its root-mean-square error in a change, were: density 3% low and 4% (32 cases, and 1 with no value); Young's modulus 14% low and 20% (32 cases); index 7% high and 11% (18 cases); dielectric constant κ 4% high and 24% (8 cases, and 2 with no value); Tauc gap 22% low and 29% (27 cases). Over amorphous materials of all sorts, they were 1% high and 2% for 50 bond lengths, and 1% high and 13% for 53 coordination numbers. Between like materials the Tauc gap did no better than predicting no change. There were too few cases to judge dielectric constant κ. No formation energy or thermal conductivity was compared.", "properties": {"density": {"bar": "met", "least_change_taken_as_resolved": "10%"}, "Young's modulus": {"bar": "missed, with an error in a change of 20%, against a bar of 13% and 44% for predicting no change", "least_change_taken_as_resolved": "22%"}, "refractive index": {"bar": "missed, with an error in a change of 11%, against a bar of 3.5% and 22% for predicting no change", "least_change_taken_as_resolved": "13%"}, "mean bond length": {"bar": "missed, with an error in a change of 2.7% among films, against a bar of 2% and 22% for predicting no change", "least_change_taken_as_resolved": "4%"}, "mean coordination number": {"bar": "missed, with an error in a change of 13% (15% among films), against a bar of 10% and 69% for predicting no change", "least_change_taken_as_resolved": "17%"}}, "failed": {"Tauc gap, between like materials": "an error in a change of 29%, against a bar of 9% and 24% for predicting no change"}}, "atoms_in_the_cell": {"Sb": 4, "Se": 71, "Te": 23}, "density_g_per_cm3": 4.678, "youngs_modulus_gpa": 15.817, "mean_coordination": 2.102, "mean_bond_length_angstrom": 2.503, "formation_energy_ev_per_atom": 0.076, "bulk_modulus_gpa": 11.91, "shear_modulus_gpa": 6.185, "failures": [], "structure_from_the_learned_potential": {"cubic_cell_side_angstrom": 14.653, "positions_angstrom": {"Sb": [[14.01, 1.143, 13.724], [5.92, 8.755, 11.323], [1.1, 12.7, 13.718], [10.774, 10.028, 8.91]], "Se": [[12.66, 6.673, 14.498], [3.975, 13.73, 11.773], [2.979, 11.324, 3.675], [13.624, 14.503, 1.475], [8.834, 7.607, 1.824], [8.751, 8.352, 10.952], [9.29, 12.211, 9.872], [3.339, 4.009, 9.342], [10.198, 1.136, 8.395], [3.4, 8.306, 1.019], [11.859, 3.197, 0.997], [13.996, 3.822, 11.395], [8.91, 2.334, 1.455], [9.42, 0.246, 4.313], [6.797, 5.098, 10.542], [8.922, 1.569, 11.507], [6.862, 11.172, 12.944], [1.605, 1.86, 3.284], [0.507, 1.54, 8.615], [2.347, 12.012, 11.506], [11.496, 6.414, 12.457], [6.798, 10.698, 8.557], [11.97, 0.985, 6.713], [0.845, 4.869, 4.496], [7.458, 5.704, 2.155], [1.859, 0.701, 13.862], [5.294, 2.119, 11.617], [3.382, 13.244, 4.959], [9.18, 14.342, 12.904], [3.231, 2.539, 6.195], [12.676, 10.848, 10.503], [11.938, 10.371, 1.955], [13.623, 4.562, 0.134], [7.668, 9.199, 6.919], [5.262, 14.125, 8.485], [4.243, 14.075, 1.187], [6.244, 7.443, 13.579], [12.875, 8.649, 7.363], [8.757, 2.764, 7.761], [12.92, 11.292, 5.334], [11.526, 4.413, 6.355], [6.844, 5.116, 6.213], [10.603, 12.896, 11.754], [4.212, 9.559, 4.619], [4.981, 6.43, 5.956], [2.985, 9.663, 13.77], [13.937, 3.453, 9.089], [8.611, 6.39, 5.116], [7.216, 1.663, 6.164], [0.214, 10.018, 7.627], [5.12, 3.77, 2.849], [8.93, 4.086, 3.028], [12.09, 10.063, 14.304], [12.348, 8.31, 3.017], [14.221, 13.157, 4.833], [5.389, 6.807, 9.615], [3.068, 2.202, 10.821], [10.402, 6.469, 6.606], [10.633, 13.164, 3.251], [4.906, 3.081, 7.84], [5.406, 2.548, 13.921], [3.712, 8.748, 8.029], [7.77, 0.648, 2.658], [6.071, 0.422, 0.033], [5.536, 12.005, 1.883], [14.453, 9.99, 13.902], [11.344, 13.836, 1.144], [3.346, 8.108, 12.045], [13.644, 13.565, 12.464], [7.007, 14.134, 6.909], [10.811, 2.869, 11.91]], "Te": [[4.36, 11.324, 8.037], [13.078, 2.192, 3.015], [1.544, 6.544, 0.994], [13.677, 8.644, 11.45], [11.053, 12.137, 7.021], [3.97, 1.551, 3.898], [1.173, 5.711, 11.633], [8.967, 6.129, 9.767], [6.267, 12.903, 10.995], [8.752, 7.841, 13.822], [3.761, 5.69, 3.686], [6.341, 9.291, 3.204], [1.005, 7.256, 5.415], [7.694, 12.074, 0.544], [8.255, 10.546, 4.839], [9.654, 4.828, 13.281], [12.831, 6.907, 9.231], [1.599, 8.886, 9.493], [1.391, 13.394, 6.626], [12.861, 4.886, 4.215], [2.501, 4.656, 13.789], [13.312, 14.333, 8.442], [0.251, 8.754, 3.246]]}}, "structure_relaxed_by_dft": {"cubic_cell_side_angstrom": 14.743, "positions_angstrom": {"Sb": [[14.309, 1.365, 13.999], [5.913, 8.528, 11.353], [1.082, 12.936, 14.18], [11.176, 10.013, 9.208]], "Se": [[12.678, 7.049, 0.075], [3.95, 13.623, 11.827], [2.824, 11.402, 3.783], [13.868, 0.228, 1.757], [8.839, 7.654, 1.586], [8.864, 8.074, 10.671], [9.286, 11.895, 10.317], [3.227, 3.833, 9.221], [9.945, 1.05, 8.27], [3.602, 7.919, 0.889], [11.966, 3.485, 0.984], [13.962, 4.04, 11.328], [8.932, 2.472, 1.221], [9.5, 0.48, 4.147], [6.807, 4.836, 10.369], [8.871, 1.374, 11.482], [6.69, 11.0, 13.395], [1.599, 1.975, 3.137], [0.32, 1.633, 8.573], [2.197, 12.022, 12.002], [12.202, 7.255, 12.533], [6.991, 10.472, 8.714], [11.857, 0.902, 6.736], [0.548, 5.051, 5.0], [7.461, 5.847, 2.168], [2.024, 0.731, 13.934], [5.207, 1.916, 11.511], [3.205, 13.262, 5.154], [9.176, 14.393, 13.039], [3.087, 2.363, 6.084], [13.051, 10.918, 10.823], [12.291, 10.706, 2.205], [13.681, 4.892, 0.077], [7.756, 9.015, 7.006], [5.527, 13.922, 8.235], [4.223, 14.1, 1.076], [6.396, 7.122, 13.499], [13.076, 8.823, 7.427], [8.554, 2.729, 7.704], [12.647, 11.594, 5.568], [11.355, 4.579, 6.587], [6.808, 5.124, 6.088], [10.615, 12.811, 12.074], [4.145, 9.636, 4.626], [4.873, 6.351, 5.903], [3.023, 9.449, 13.915], [13.862, 3.583, 9.037], [8.595, 6.428, 5.135], [7.07, 1.69, 5.933], [0.267, 10.592, 7.423], [5.182, 3.672, 2.858], [8.995, 4.182, 2.832], [12.22, 10.308, 14.646], [12.643, 8.605, 3.215], [14.057, 13.398, 5.082], [5.651, 6.653, 9.491], [2.957, 2.078, 10.772], [10.128, 6.561, 6.924], [10.781, 13.481, 3.174], [4.779, 2.847, 7.724], [5.423, 2.481, 13.795], [3.641, 8.622, 8.098], [7.868, 0.751, 2.46], [6.058, 0.406, 14.645], [5.635, 12.328, 2.085], [14.551, 10.111, 14.151], [11.713, 14.055, 1.127], [3.295, 8.237, 11.918], [13.679, 13.843, 12.947], [7.12, 14.212, 6.471], [10.764, 2.745, 11.714]], "Te": [[4.814, 11.465, 7.785], [13.098, 2.544, 3.052], [1.714, 6.173, 0.861], [14.198, 8.711, 11.591], [10.952, 12.251, 7.528], [3.909, 1.462, 3.811], [1.248, 5.695, 11.508], [9.324, 5.642, 10.44], [6.206, 12.516, 11.396], [8.854, 7.804, 13.705], [3.738, 5.534, 3.615], [6.328, 9.424, 3.331], [1.199, 7.483, 5.499], [7.707, 12.253, 0.637], [8.227, 10.529, 5.01], [9.862, 4.84, 13.089], [13.464, 7.081, 9.21], [1.806, 9.853, 9.291], [1.228, 13.352, 6.833], [12.779, 5.251, 4.552], [2.556, 4.454, 13.586], [13.192, 14.583, 8.633], [0.487, 8.498, 3.043]]}}, "run_times": ["melt and quench on a learned NEP in LAMMPS, and an anneal on PET-MAD-S 1.6, 6 runs (98 to 102 atoms): 835 to 1,178 s each on 4 vCPUs (AMD EPYC).", "r²SCAN+rVV10 relaxation in VASP, 6 runs (98 to 102 atoms): 742 to 2,820 s each on 16 vCPUs (AMD EPYC, Intel Xeon).", "r²SCAN response to a field in VASP, with no result: 156 s on 16 vCPUs (AMD EPYC).", "r²SCAN+rVV10 elastic constants in VASP, 6 runs (98 to 102 atoms): 1,113 to 1,993 s each on 16 vCPUs (AMD EPYC, Intel Xeon).", "HSE06 levels in VASP, 4 runs (98 to 102 atoms): 275 to 364 s each on 16 vCPUs (AMD EPYC).", "r²SCAN optical spectrum in VASP, 4 runs (98 to 102 atoms): 565 to 953 s each on 16 vCPUs (AMD EPYC, Intel Xeon).", "r²SCAN response to a field in VASP, 3 runs (98 to 102 atoms): 1,484 to 5,914 s each on 16 vCPUs (AMD EPYC, Intel Xeon).", "r²SCAN+rVV10 force constants in VASP, 3 runs (98 to 102 atoms): 570 to 1,083 s each on 16 vCPUs (AMD EPYC)."]}